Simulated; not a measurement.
{"formula": "LiBaTiF6", "space_group": "C2/c", "property": "Bader charges", "method": {"name": "r²SCAN+U (U = 1.4 eV on Ti), with Bader's analysis of the density", "program": "our DFT code", "known_error": "In our tests on over 100 crystals, our DFT code's and VASP's mean charges of an element differed by 0.01 e in the median, and by about 0.3 e at most, in perchlorates, where our DFT code's match a calculation with all the electrons."}, "notes": ["A Bader charge is not an oxidation state: in a salt it's usually smaller, and in an alloy it also counts how the atoms share the space.", "Our own script averages the atoms' charges, and gives any maximum of the density on a bond between two like atoms of a non-metal or metalloid to those atoms.", "The remaining notes are on the crystal's structure and ground state.", "In our tests on five chlorides and bromides, the gap in r²SCAN with a U was up to 1.5 eV too narrow. We have tested no fluoride, whose gap may be several eV too narrow.", "r²SCAN+U can choose the wrong magnetic order, or give one to a crystal that really has none.", "A U can give moments to a compound with one d electron that really has none, as it does the metal SrVO₃, and VO₂, whose ions really pair.", "With a U, an order of the d orbitals can distort a crystal far more than it really does."], "caution": "The crystal's structure or ground state is in some doubt; see the notes after the results.", "values": {"mean_charges_e": {"Li": 0.92, "Ba": 1.77, "Ti": 2.2, "F": -0.81}, "mean_basin_volumes_Å3": {"Li": 2.9, "Ba": 26.0, "Ti": 8.0, "F": 16.2}}, "structure": {"cell": {"a": 5.296, "b": 9.241, "c": 11.124, "beta": 90.08}, "sites": [["Li", "4e", 0, 0.3291, 0.25], ["Ba", "4a", 0, 0, 0], ["Ti", "4e", 0, 0.6645, 0.25], ["F", "8f", 0.1188, 0.4978, 0.8496], ["F", "8f", 0.1771, 0.1905, 0.8489], ["F", "8f", 0.1907, 0.1879, 0.3515]], "relaxed_in": "r²SCAN+U (U = 1.4 eV on Ti)", "starting_structure": "a calculated one from the Alexandria database"}, "ground_state": {"method": "r²SCAN+U", "program": "our DFT code", "energy_above_hull_meV_per_atom": 21, "magnetic_order": "ferromagnetic", "kind_of_order_is_decided_in_this_method": false}, "notes_on_the_results": {"notes": ["The remaining notes are on the crystal's structure and ground state.", "The crystal's relaxation began in space group P-31c with 18 atoms in the primitive cell, and didn't keep that symmetry.", "The magnetic order is undecided, since the lowest states are too close to rank with confidence."]}, "run_times": {"this_property": ["Our DFT code, r²SCAN+U single point with Bader charges (18 atoms, 147 k-points, spin-polarised): 39 s on 16 vCPUs (Intel Xeon)."]}}